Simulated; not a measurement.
{"formula": "La2CoC", "space_group": "Immm", "property": "relaxed structure and formation energy", "method": {"name": "r²SCAN+rVV10", "program": "dft", "known_error": "On layered crystals in our tests, it missed measured formation enthalpies by 0.08 eV per atom and volumes by 1.9% on average. Its competing phases and elements may have used one too. Put on one zero, their energies agreed within 0.13 meV per atom in nine of ten, but about one magnetic run in fifty ended in another state."}, "notes": ["A learned potential took the relaxation's first steps, and DFT finished it. No distortion of lower symmetry was looked for, except any that an order of spins or orbitals brings, so the crystal may be unstable against one.", "The hull is built from a list of measured and predicted phases of these elements, in the same method. Most of those were relaxed by a learned potential and then loosely by DFT, which in a few left the potential's cell as it was.", "In our tests the cohesive energies of 22 transition metals missed by 0.4 eV per atom on average, and a compound carries its elements' errors in proportion.", "The states at the Fermi level are averaged over about 0.1 eV.", "Our list of phases has no other structure of this formula, so none was compared.", "r²SCAN puts the magnetic metals Cr, Fe and Co too low in energy beside many of their compounds, so one that has been made can seem unstable, most of all where that element is among its competing phases. In our tests, the formation energies of CoSb, Co₂P, Zr₂Co, HfCo₂, FeGe, FeSi and Cr₃Si lay about 0.1 to 0.2 eV per atom above measured ones, but those of Pt's alloys with Cr or Fe (CrPt₃, FePt, FePt₃ and Fe₃Pt) lay about as far below.", "r²SCAN+rVV10 can give a metal moments that are too large, or that the real one lacks, and can choose the wrong order."], "values": {"formation_energy_eV_per_atom": -0.171, "energy_above_hull_meV_per_atom": 17, "cohesive_energy_eV_per_atom": 5.46, "band_gap_eV": 0.0, "states_at_fermi_level_per_eV_per_atom": 0.77, "unenhanced_sommerfeld_coefficient_mJ_per_K2_per_mol_of_atoms": 1.82, "density_g_per_cm3": 5.96, "volume_Å3_per_atom": 24.29, "magnetic_order": "antiferromagnetic", "kind_of_order_is_decided_in_this_method": true, "net_moment_μB_per_formula_unit": 0.0, "dimensions_of_bonding": 2, "is_polar": false, "nearest_neighbours_Å": {"Co–C": 1.81, "La–C": 2.59}, "neighbours": {"La": "2 C at 2.59 Å (93° apart), 4 Co at 3.16 Å and 5 La (1 at 3.55, 2 at 3.62 and 2 at 3.77 Å)", "Co": "2 C at 1.81 Å (180° apart) and 8 La at 3.16 Å", "C": "2 Co at 1.81 Å (180° apart) and 4 La at 2.59 Å [CCo₂La₄ octahedron, angles 87 to 93°]"}, "shortest_distances_of_other_pairs_Å": {"Co–Co": 3.62}, "lowest_mixture_of_other_formulas": [{"formula": "La3CoC4", "space_group": "C2/m", "share_of_atoms": 0.5, "formation_energy_eV_per_atom": -0.33, "structure_is_from": "OQMD"}, {"formula": "LaCo", "space_group": "P6_3/mmc", "share_of_atoms": 0.292, "formation_energy_eV_per_atom": -0.054, "structure_is_from": "our own calculations"}, {"formula": "La4Co", "space_group": "I4_1/amd", "share_of_atoms": 0.208, "formation_energy_eV_per_atom": -0.035, "structure_is_from": "Alexandria"}], "energy_above_that_mixture_meV_per_atom": 17}, "structure": {"cell": {"a": 3.621, "b": 3.766, "c": 14.248}, "sites": [["La", "4i", 0, 0, 0.3756], ["Co", "2a", 0, 0, 0], ["C", "2b", 0, 0.5, 0.5]], "relaxed_in": "r²SCAN+rVV10", "before_relaxation": {"source": "a calculated one from the Alexandria database", "space_group": "Immm", "cell": {"a": 3.656, "b": 3.786, "c": 14.377}, "sites": [["La", "4i", 0, 0, 0.379], ["Co", "2a", 0, 0, 0], ["C", "2b", 0, 0.5, 0.5]]}}, "notes_on_the_results": {"notes": ["The strongest bonds, judged by their lengths, form layers, and the shortest contact between those is La–La at 4.43 Å.", "The formation energy is relative to double hcp La, ferromagnetic fcc Co (lower in r²SCAN+rVV10 than its usual form) and graphite.", "The relaxed crystal is itself among the listed phases, one from Alexandria."]}, "run_times": {"relaxation_and_ground_state": ["The learned potential PET-OMat, first guess at the structure, which DFT may not use (4 atoms): 8 s on 4 vCPUs (Intel Xeon).", "r²SCAN+rVV10 single point, 5 runs (4 atoms): from 6 s (512 k-points, light settings) to 16 s (512 k-points, spin-polarised, light settings) on 4 vCPUs (AMD EPYC), summing to 47 s.", "r²SCAN+rVV10 single point, 5 runs (8 atoms, spin-polarised): from 10 s (256 k-points, light settings) to 24 s (288 k-points, light settings) on 16 vCPUs (AMD EPYC), summing to 81 s.", "r²SCAN+rVV10 relaxation, 2 runs (4 atoms, 392 k-points, 5 steps): 12 to 17 s each on 4 vCPUs (AMD EPYC).", "r²SCAN+rVV10 relaxation, 2 runs: 17 s (4 atoms, 2,352 k-points, 4 steps) and 34 s (8 atoms, 196 k-points, spin-polarised, 6 steps) on 16 vCPUs (AMD EPYC).", "r²SCAN+rVV10 single point with band energies (8 atoms, 462 k-points, bands at 224 k-points, spin-polarised): 31 s on 16 vCPUs (AMD EPYC).", "Together these used 49 vCPU-minutes."]}}